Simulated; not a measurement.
{"formula": "RuSi", "space_group": "Pm-3m", "property": "core-level binding energy in X-ray photoemission", "of": {"line": "Ru 3d5/2"}, "method": {"name": "HSE06 without the valence electrons' spin–orbit coupling, with a core electron lifted to the Fermi level on one atom in a supercell of 32 atoms, and the valence electrons relaxed (ΔSCF)", "program": "dft", "known_error": "In our tests without moments, this calculation in HSE06 put 15 measured lines of elements past Ti too low by 0.4 to 2.8 eV, so only differences between one element's crystals should be set against measurements."}, "notes": ["The energies are the calculation's own, with no measured line to set their scale. In the supercell, the DFT code's search for a lower state of the electrons was off. Satellites, vibrations and surfaces are left out.", "The remaining notes are on the crystal's structure and ground state.", "A real form can lie above another if it is made at high pressure or temperature. DFT can also misrank two forms, as r²SCAN puts rutile above anatase, and hcp Co above bcc."], "caution": "Some of these results are doubtful; see the notes after them.", "structure": {"cell": {"a": 2.913}, "sites": [["Ru", "1a", 0, 0, 0], ["Si", "1b", 0.5, 0.5, 0.5]], "relaxed_in": "r²SCAN", "starting_structure": "a calculated one from the Materials Project"}, "values": {"binding_energy_from_the_fermi_level_eV": 278.79, "counted_from": "the Fermi level"}, "ground_state": {"method": "r²SCAN", "program": "dft", "energy_above_hull_meV_per_atom": 10, "magnetic_order": "none"}, "notes_on_the_results": {"notes": ["The crystal has few states at the Fermi level, so the lifted electron may raise that level in the supercell, and the energy with it. In r²SCAN such crystals' lines lay up to 0.8 eV above those with the electron taken out.", "The same calculation in plain r²SCAN gives 280.69 eV. Part of that difference is the core's own, and alike in all of the element's crystals.", "The remaining notes are on the crystal's structure and ground state.", "The crystal lies 10 meV per atom above another structure of this formula, one from the Materials Project in space group P2_13."]}, "run_times": {"this_property": ["HSE06 single point (2 atoms, 1,024 k-points): 14 s on 16 vCPUs (AMD EPYC).", "HSE06 ΔSCF core-level binding energy from a ground state and a spin-polarised core-hole run (32 atoms, 4×4×4 k-mesh): 5.2 min on 16 vCPUs (AMD EPYC).", "r²SCAN single point (2 atoms, 1,024 k-points): 5 s on 4 vCPUs (AMD EPYC).", "r²SCAN ΔSCF core-level binding energy from a ground state and a spin-polarised core-hole run (32 atoms, 4×4×4 k-mesh): 25 s on 16 vCPUs (AMD EPYC).", "Together these used 94 vCPU-minutes."]}}